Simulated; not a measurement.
{"formula": "CaAu2ZnAl2", "space_group": "P-3m1", "property": "orbital make-up of the electronic states", "method": {"name": "r²SCAN, with Löwdin's projections of the states", "program": "our DFT code", "known_error": "In our tests on 61 crystals, our DFT code and VASP agreed within 0.05 eV on a centre and 1 point on a share nine times in ten, but another choice of orbitals often changes a share by 10 to 60% of itself, and typically moves a centre by 0.1 eV, or by 0.3 for an early metal's d and 0.7 for a metal's p."}, "notes": ["Our DFT code projects the states on free atoms' orbitals, made orthogonal by Löwdin's method, and our own script averages over energy, so counts and shares are approximate.", "A shell's centre is the mean energy of the middle 80% of its filled states, over all its element's atoms, and its marks are the means around their 10% and 90% points. Its count includes its share of the bonds, so a formally empty shell has one too.", "In our tests against measurement (in arXiv:1505.05245 and arXiv:2007.11150), r²SCAN put the d states of Zn and Cd 1.6 to 3.2 eV too high.", "Energies are from the Fermi level, and states are counted down to −12 eV, or −17 for Zn 3d and Al 3p. A shell may have gaps between its marks, so its centre is a mean and needn't be a level. Weight in a distant band can pull a mark far out, and the centre too.", "Densities of states are of both spins, and are converged to about 5%, except beside narrow peaks and in dips. Those at the Fermi level are averaged over about 0.1 eV, so beside a steep edge they take in its tail.", "The rest of the states lies in shells that aren't named, such as most elements' outer s, or in no orbital, as between the atoms. Most metals' empty p shells aren't projected on, so their neighbours' counts and shares take in part of that weight.", "The empty d shell of Ca is projected on for the shares, and not for the counts.", "The d shell of Ca is wide enough to take in part of the neighbours' states, so its weight at the Fermi level can be too high.", "These states are calculated without spin–orbit coupling, which would split Au 5d."], "values": {"filled_shells": {"Au 5d": {"electrons_per_atom": 9.6, "centre_eV": -5.71, "lower_mark_eV": -6.9, "upper_mark_eV": -4.6}, "Zn 3d": {"electrons_per_atom": 10.0, "centre_eV": -8.06, "lower_mark_eV": -8.4, "upper_mark_eV": -7.2}, "Al 3p": {"electrons_per_atom": 2.8, "centre_eV": -3.53, "lower_mark_eV": -7.9, "upper_mark_eV": -0.6}}, "states_at_the_fermi_level_per_eV_per_atom": 0.27, "mean_states_per_eV_per_atom_in_ranges_from_the_fermi_level": {"−1.5 to 0 eV": 0.32, "−0.3 to 0 eV": 0.28, "0 to 0.3 eV": 0.31, "0 to 1.5 eV": 0.35}, "shares_at_the_fermi_level_percent": {"Al 3p": 46, "Ca 3d": 21, "Au 5d": 8, "Zn 3d": 1, "the rest": 25}, "states_at_the_fermi_level_per_eV_per_atom_of_its_element": {"Ca 3d": 0.33, "Au 5d": 0.061, "Zn 3d": 0.008, "Al 3p": 0.38}}, "structure": {"cell": {"a": 4.365, "c": 7.064}, "sites": [["Ca", "1a", 0, 0, 0], ["Au", "2d", "1/3", "2/3", 0.2937], ["Zn", "1b", 0, 0, 0.5], ["Al", "2d", "1/3", "2/3", 0.6816]], "relaxed_in": "r²SCAN", "starting_structure": "a calculated one from the Alexandria database"}, "ground_state": {"method": "r²SCAN", "program": "our DFT code", "energy_above_hull_meV_per_atom": 68, "magnetic_order": "none"}, "notes_on_the_results": {"notes": ["Within 1.5 eV of the Fermi level the density of states, per eV and atom and averaged over about 0.1 eV, is highest (0.47) at +1.45 eV. Within 1.5 eV of the Fermi level it is lowest (0.27) at the Fermi level."]}, "run_times": {"this_property": ["Our DFT code, r²SCAN single point with density of states, 2 runs (6 atoms, 405 k-points, 2,890-point k-mesh for the density of states): 5 to 9 s each on 16 vCPUs.", "Of these, the runs added for the analysis of the shells (methods run: r²SCAN) used 2.4 vCPU-minutes.", "Of these, the runs added for the analysis of the Fermi level (methods run: r²SCAN) used 80 vCPU-seconds.", "A calculation may also rest on runs that weren't added for it."]}}